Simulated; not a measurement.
{"film": "Mo", "face": "Mo(110)", "precursor": "MoOCl3", "co_reactants": ["HCOOH"], "about": "A calculated cycle of thermal atomic layer deposition (ALD), in growth on one face of the film itself, so it says nothing of nucleation on another material. Its values are calculated, and use a measurement only where they say so. The precursor and the process may never have been tried, and volatility wasn't calculated. * marks an adsorbed species, (g) a gas and (s) a solid. Formulas show which atoms are joined, and no multiple bonds.", "caveat": "In rev-vdW-DF2's tests of this slab with Cl, CO and an adatom, a finer k-mesh than the energies' moved an energy of adsorption by up to 0.03 eV (1.5%), a wider cell (where the site was the same) by 0.02 eV (0.8%), and more held layers by 0.02 eV (0.9%), where the percentages are of those energies' mean size.", "series": ["Thermal ALD on Mo(110) with HCOOH, in which the metal's precursor changes", "Thermal ALD on Mo(110) from MoOCl3, in which the co-reactant changes", "Thermal ALD from MoOCl3 and HCOOH, in which the film or its face changes"], "conditions": "MoOCl3 at 10 Pa for 2 s, then HCOOH at 100 Pa for 10 s, each followed by 5 s in vacuum. Single MoOCl3 units are in equilibrium with larger molecules, which are taken to land as such units with no barrier.", "method": {"slab": "The slab was cut from the crystal at rev-vdW-DF2's lattice (a = 3.149 Å), and is 6.7 Å thick, with its lowest 50% of atoms held.", "dft": "Plane-wave PAW DFT in our DFT code. Each adsorbed fragment and each step was calculated alone on a slab about 11 to 14 Å wide. Learned potentials proposed poses and paths, and rev-vdW-DF2 gave the structures and the adsorbates' harmonic vibrations. r²SCAN+rVV10, optB88-vdW and RPBE are single points on those. optB88-vdW is close kin to rev-vdW-DF2, so their agreement shows little. RPBE has no dispersion, and can leave a molecule unbound on those structures, which acts as a false barrier to its landing, so its kinetics means little for bulky precursors.", "network": "The steps were listed by rule: the loss of each ligand, the scissions of small fragments, chosen transfers of H and of ligands, and the ways to volatile products. A step outside that list may be faster. A metal complex or silane that any of our cycles doses is taken only in the pose in which it lands, even where a step makes it on the face. Some have a form that is lower by 0.2 to about 2 eV, so such a step can be far too slow. No step here joins C* to C2*, which can matter. ", "rates": "Harmonic transition-state theory, on the adsorbates' own modes less a saddle's lowest, with those under 50 cm⁻¹ raised to that, and ideal gases with their full entropy. There's no tunnelling, and equivalent paths count once. Diffusion and a molecule's landing in its adsorbed state are assumed to have no barrier. An atom joins or leaves a solid, with no barrier, as a bare adatom. On a flat face a lone one usually lies well above the solid, so the last ligand may leave more easily at a real step or island. A metal atom can also do so with one of the face's O, as at a kink, and in a further run with one halogen. Either can give etching, which may or may not be real. Where DFT's layers of a compound film's own elements, or of Al or Zn, gather into islands, atoms also pass straight between those and the solids, which can speed etching as well as growth, though a step's values are a lone adatom's. Other atoms first have to leave theirs.", "simulation": "Our own mean-field rate equations, with 15 sites a nm² and nothing fitted to measurements, ran from the clean face for up to 100 cycles. Residues can go on building up for thousands, so even a growth that isn't marked as still changing may later fall, or stop. By-products never return, one with a metal, Si or B but no C or H leaves no faster than its vapour pressure in that functional allows (where it isn't also a reactant, and the calculated solids and 100 Pa of O2 can make it up; RPBE's is often many powers of ten above the others', and can give false etching), and the face keeps its structure. In a cycle, residues stay on top and block the face, and a solid that their chemical potentials favour is only noted. The precursor was also run by itself, on the steps that all its cycles on this face share, and once more with its metal's carbides, nitrides, oxides and phosphides free to grow and one atomic layer of the film within reach. Any carbon of its own can also become graphite, with no barrier, in a third such run, and in no other. In those three its own O, and its N except on a nitride, are crowded as its other fragments are. No other solid has a surface of its own, so the model can miss the growth of an oxide that ends a real window. The cycles ended sooner only where they repeated exactly, or were very slow to integrate. Any others are marked as still changing if their deposit varied by over 5% plus 0.005 atoms a nm² in the last 30, unless they swing. A swing's mean can depend on the time steps. Bare foreign adatoms that are under 1e-20 a site name no solid, unless the face also holds islands of them, or bare carbon chains.", "crowding": "A fragment's binding weakens as in DFT's layers of it, or of one with the same two or more atoms other than H, and steeply beyond the densest, which a small cell can make too sharp for a large ligand. Any other, and NH3, is raised by the layer's spreading pressure times its van der Waals footprint, and if it's volatile by at most its binding. Any attraction in DFT's layers is left out, unless single atoms gather into islands. A gas with a calculated vapour pressure counts as volatile above 1e-4 Pa, a sharp switch that can itself start or stop the growth. Only this cycle's own layers lend their curves, so another cycle on this face may crowd the same fragment differently. A molecule that may lie on top of the layer takes almost no room, so one that evaporates slowly can pile up past a layer. A metal complex's saddle is raised as its reactants are, and any other by the mean of its two sides. There are no hydrogen bonds between unlike species, so NH3 and H2O are hindered too much. In 5678 of our rev-vdW-DF2 calculations of a fragment or a saddle in a layer of another, made after this rule was chosen, the mean rise was 0.52 eV, and 0.80 eV by this rule, whose mean error was 0.50 eV (77% of the rises' mean size). 40% of those layers were of O, CO, Cl or F, and 75% on pure metals. A full layer can jam, since a step's products need their whole size in it, which can give a false lack of growth. Growth can be very sensitive to those sizes: making one residue 7% smaller cut one cycle's a hundredfold, and giving fragments that differ only in H their own sizes, in place of one, moved some onsets by over 200 K, in several functionals alike. The model also assumes that H crowds only H, that bare metal atoms crowd only each other, that a co-reactant's own O, N, halogen, Si, B, Al or Zn species crowd only each other (but for O beside a halide or oxide precursor), and that all the rest crowd each other. In DFT's layers those groups do crowd each other. The assumption stands in for a real layer's defects and for reactions on top of it, so the groups' amounts can add up to more than a real face holds. One further run has a single group."}, "checks_against_measurements": ["This model missed our pass mark against published processes (70% of each outcome right, and temperatures within 50 K, better than guessing their median and 75% in order). So did an earlier version, whose cases guided its changes. It ran at its own doses, on flat faces, and is fitted to no case, but wasn't built blind to any. Growth counted, self-limited or not, at any temperature that the paper tried, unless one foreign solid stayed favoured. The figures are rev-vdW-DF2's. Its new cases are too few for a pass. Of 6 processes that grew the metal, it grew it in 3, but all of those are just old cases with one more dose. In 6 that grew an oxide or a nitride, it grew no metal, but nothing else either. For 7 precursors, its temperatures of decomposition were a mean 219 K from the published ones (42% of the absolute temperature; +162 K with its sign), or 120 K (23%; +40 K) if their carbon can become graphite, against 85 K for guessing their median. Many of the published ones are only upper bounds, and one is disputed. On the old cases, which are no test of the changes, it grew the metal in 19 of the 24 that did (RPBE in 4, and rev-vdW-DF2 in 2 if every adsorbate crowds every other), and wrongly in 3 of the 11 that didn't. It was off by 78 K (16%; +58 K) in 18 lowest reported temperatures of growth, against 47 K for guessing, and by 267 K (50%; +255 K) in 8 of decomposition, or 126 K (24%; +37 K) with graphite, against 86 K. Temperatures outside 50 to 650 °C count as those ends, and without graphite 9 of the 15 precursors didn't decompose below 650 °C. Most of the processes that grew the metal burn the ligands of Ru, Rh or Ir, and none confirms the model's growth from a chloride, or of a silicide or an aluminide.", "Against the tabulated enthalpies of 26 whole reactions of 12 precursors (halides, carbonyls and RuO₄), for each molecule of precursor, the mean absolute error was 1.57 eV (47% of the mean size) in rev-vdW-DF2, 1.59 (47%) in r²SCAN+rVV10, 1.94 (57%) in optB88-vdW and 1.76 (52%) in RPBE. Every one was too far uphill in every method, so the methods' spread doesn't show this error. VASP repeated three of them in all but RPBE, and was a further 0.05 to 0.36 eV uphill (2% to 13% of the error). In rev-vdW-DF2, 93 differences between them of over 0.3 eV (5.1 on average) were 15% off, and 95% had the right sign. So rev-vdW-DF2 missed our pass mark (0.5 eV and 15%). For 3 that burn two precursors' ligands, the mean absolute error was 5.53 eV (8.9% of the mean size) in rev-vdW-DF2, 4.46 (7.1%) in r²SCAN+rVV10, 5.67 (9.1%) in optB88-vdW and 4.88 (7.8%) in RPBE. So rev-vdW-DF2 missed our pass mark (the same).", "Against 15 barriers of small molecules on Ru, Rh, Ir and NiAl, derived from measurements (three are those of functionals that match molecular beams, one of them RPBE), the mean absolute error was 0.41 eV (46% of the mean size) in rev-vdW-DF2, 0.50 (55%) in r²SCAN+rVV10, 0.35 (39%) in optB88-vdW and 0.16 (18%) in RPBE. On average rev-vdW-DF2 put the 7 from the gas 0.56 eV (77%) too low, the 5 splittings on the surface 0.29 eV (31%) too low and the 3 recombinations 0.28 eV (22%) too high. In rev-vdW-DF2, 29 differences between them of over 0.2 eV (0.87 on average) were 58% off, and 86% had the right sign. So rev-vdW-DF2 missed our pass mark (0.2 eV and 25%, with differences under 50% off and 85% right in sign). RPBE met it. Trends between faces are barely tested. No measured case had a halogen, a precursor or a large ligand, or was on Mo or a silicide.", "Against 9 binding energies of H, O and small molecules on Ru, Rh and Ir, derived from measurements, the mean absolute error was 0.33 eV (29% of the mean size) in rev-vdW-DF2, 0.49 (43%) in r²SCAN+rVV10, 0.33 (29%) in optB88-vdW and 0.29 (25%) in RPBE. In rev-vdW-DF2, all of them were too strong. RPBE's error is mostly that of NH₃ and two alkanes, which it binds too weakly or not at all. In rev-vdW-DF2, 7 differences between them of over 0.2 eV (0.61 on average) were 25% off, and 100% had the right sign. So rev-vdW-DF2 missed our pass mark (0.2 eV and 25%, with differences under 50% off and 85% right in sign). Trends between faces are barely tested. No measured case had a halogen, a precursor or a large ligand, or was on Mo or a compound."], "this_network": {"fragments": 58, "steps": {"with a saddle": 106, "with no saddle on their lowest proposed path": 3, "with an estimated top": 6, "dropped, since a fragment of theirs falls apart by itself": 2, "left out for want of a value": 1}, "layers": 12, "left_out": ["MoCl* + H* → Mo* + HCl*"]}, "how_steps_are_given": "Each functional's list is the reaction energy and the barrier (electronic, in eV), and log10 of the rate constant per second at 200, 300 and 400 °C. All are for the bare face, and count from reactants that lie apart, so crowding changes them. A rate is the constant times each reactant's coverage, and a landing's is for one site at its dose's pressure. The bonds and the prefactor are rev-vdW-DF2's, and the prefactor goes with the electronic barrier at 300 °C. The lists of fastest steps rank only scissions, chosen transfers and desorption, and not additions or most other reverse steps, which may be faster.", "cycle": {"simulation": "rev-vdW-DF2's at 75 °C", "outcome": "self-limited growth, with solid C favoured", "its last cycle's balance for each Mo atom, to two figures, without traces but with side reactions, which an endless supply of gas can make huge": "0.25 [MoOCl3]2(g) + 12 MoOCl3(g) + 2700 HCOOH(g) → Mo(s) + 7 MoCl4(g) + 4 MoO2Cl2(g) + 1900 CO2(g) + 810 CO(g) + 1900 H2(g) + 820 H2O(g)", "doubt": "For its gases to leave at 75 °C, the model's crowding has to weaken their binding: MoCl4's by at least 4.3 eV and MoO2Cl2's by at least 3.6 eV. On a real face they may stay, or react in another way.", "route": "One closed route along that cycle's net flows, for one unit of Mo. Others run beside it, so its net reaction needn't be the balance.", "net": {"reaction": "4 MoOCl3(g) + 8 HCOOH(g) → Mo(s) + 3 MoCl4(g) + 8 CO2(g) + 4 H2(g) + 4 H2O(g)", "electronic energy, and free energy at 200, 300 and 400 °C with each gas at 1 bar, in eV": {"rev-vdW-DF2": [0.41, -3.86, -4.58, -5.32], "r²SCAN+rVV10": [-0.04, -4.31, -5.04, -5.77], "optB88-vdW": [0.35, -3.92, -4.64, -5.38], "RPBE": [-0.43, -4.71, -5.43, -6.16]}, "agreement": "The functionals agree on the sign at 300 °C, where they differ by up to 0.85 eV, or 17% of its mean size.", "by_other_methods": {"about": "Enthalpy at 298 K, partly from measurement. The gases and the solid's free atoms are in each method, in Gaussians, with rev-vdW-DF2's vibrations. The atoms condense by their elements' measured enthalpies of sublimation (CRC Handbook, 2000), and a compound forms from its elements in rev-vdW-DF2. It has no spin–orbit coupling, whose lowering of a heavy atom would put deposition further downhill. No rate or simulation uses it. Against the tabulated enthalpies of 12 reductions of gaseous halides and oxides by H₂, the mean absolute error was 0.46 eV (20% of the mean size) in ωB97M-V, 0.55 (23%) in ωB97M(2) and 0.35 (15%) in CCSD(T). So ωB97M-V missed our pass mark (0.5 eV and 15%). On the 26 reactions by which the slabs' methods were checked, the mean absolute error was 0.72 eV (21% of the mean size) in ωB97M-V, 0.85 (25%) in ωB97M(2) and 0.32 (9.4%) in CCSD(T). On the 3 that burn ligands, the mean absolute error was 1.68 eV (2.7% of the mean size) in ωB97M-V, 1.68 (2.7%) in ωB97M(2) and 0.32 (2.1%) in CCSD(T) (on the 1 that gave a value). No scored case had Rh or Ir.", "enthalpy_at_25_°C_eV": {"CCSD(T)": -2.02, "ωB97M-V": -2.52, "ωB97M(2)": -1.31}}}, "doses": [{"dose": "MoOCl3", "sum": "4 MoOCl3(g) + 4 Cl* → MoOCl4* + 3 MoCl4(g) + 3 O*", "steps": [{"step": "MoOCl3(g) → MoOCl3*", "times": "4", "rev-vdW-DF2": [-5.36, 0.0, 3.7, 3.7, 3.7], "r²SCAN+rVV10": [-5.81, 0.0, 3.7, 3.7, 3.7], "optB88-vdW": [-5.28, 0.0, 3.7, 3.7, 3.7], "RPBE": [-3.18, 0.0, 3.7, 3.7, 3.7]}, {"step": "MoOCl3* + Cl* → MoOCl4*", "times": "4", "rev-vdW-DF2": [1.06, 1.06, 1.4, 3.3, 4.7], "r²SCAN+rVV10": [1.11, 1.11, 0.9, 3.0, 4.4], "optB88-vdW": [1.06, 1.06, 1.3, 3.3, 4.7], "RPBE": [0.89, 0.89, 3.2, 4.9, 6.0], "bonds_at_the_saddle": "Mo–Cl 2.58 Å", "log10_prefactor": 12.7}, {"step": "MoOCl4* → MoCl4* + O*", "times": "3", "note": "In DFT further bonds parted beyond its top.", "rev-vdW-DF2": [-1.16, 0.16, 10.8, 11.0, 11.2], "r²SCAN+rVV10": [-1.18, 0.18, 10.5, 10.8, 11.0], "optB88-vdW": [-1.22, 0.12, 11.1, 11.4, 11.5], "RPBE": [-1.12, 0.12, 11.1, 11.3, 11.5], "bonds_at_the_saddle": "Mo–O 2.56 Å", "log10_prefactor": 12.4}, {"step": "MoCl4* → MoCl4(g)", "times": "3", "rev-vdW-DF2": [5.74, 5.74, -42.1, -31.6, -24.3], "r²SCAN+rVV10": [5.91, 5.91, -43.9, -33.1, -25.5], "optB88-vdW": [5.64, 5.64, -41.0, -30.7, -23.5], "RPBE": [3.59, 3.59, -19.2, -12.7, -8.2], "log10_prefactor": 18.9}]}, {"dose": "HCOOH", "sum": "MoOCl4* + 8 HCOOH(g) + 3 O* → Mo(s) + 8 CO2(g) + 4 H2(g) + 4 H2O(g) + 4 Cl*", "steps": [{"step": "MoOCl4* → MoCl4* + O*", "values": "as above"}, {"step": "MoCl4* → MoCl2* + 2 Cl*, with no saddle by assumption", "note": "Many starts of MoCl4* fell apart as they relaxed on the learned potential PET-MAD, so the simulation lets it split and rejoin with no saddle, beside any path that has one. DFT didn't test that.", "reaction_energy_eV": {"rev-vdW-DF2": -0.99, "r²SCAN+rVV10": -0.95, "optB88-vdW": -0.99, "RPBE": -1.17}}, {"step": "HCOOH(g) → HCOOH*", "times": "8", "rev-vdW-DF2": [-1.69, 0.0, 5.1, 5.0, 5.0], "r²SCAN+rVV10": [-1.93, 0.0, 5.1, 5.0, 5.0], "optB88-vdW": [-1.72, 0.0, 5.1, 5.0, 5.0], "RPBE": [-0.67, 0.0, 5.1, 5.0, 5.0]}, {"step": "MoCl2* → MoCl* + Cl*", "rev-vdW-DF2": [0.04, 0.38, 8.8, 9.5, 10.0], "r²SCAN+rVV10": [-0.01, 0.35, 9.1, 9.8, 10.2], "optB88-vdW": [0.06, 0.4, 8.6, 9.3, 9.9], "RPBE": [0.11, 0.49, 7.7, 8.6, 9.2], "bonds_at_the_saddle": "Mo–Cl 2.88 Å", "log10_prefactor": 12.8}, {"step": "MoCl* → Mo* + Cl*", "rev-vdW-DF2": [-0.3, 0.09, 11.7, 11.9, 12.0], "r²SCAN+rVV10": [-0.32, 0.08, 11.8, 12.0, 12.1], "optB88-vdW": [-0.28, 0.09, 11.7, 11.9, 12.0], "RPBE": [-0.19, 0.14, 11.2, 11.5, 11.6], "bonds_at_the_saddle": "Mo–Cl 2.72 Å", "log10_prefactor": 12.7}, {"step": "Mo* → Mo(s)", "reaction_energy_eV": {"rev-vdW-DF2": -1.12, "r²SCAN+rVV10": -1.18, "optB88-vdW": -1.03, "RPBE": -0.99}}, {"step": "HCOOH* + O* → HCOO* + OH*", "times": "8", "rev-vdW-DF2": [-0.02, 0.26, 11.0, 11.3, 11.5], "r²SCAN+rVV10": [-0.07, 0.23, 11.4, 11.6, 11.8], "optB88-vdW": [0.0, 0.32, 10.4, 10.8, 11.1], "RPBE": [0.04, 0.33, 10.3, 10.7, 11.0], "bonds_at_the_saddle": "O–H 1.27 Å, H–O 1.19 Å", "log10_prefactor": 13.6}, {"step": "HCOO* → CO2* + H*", "times": "8", "rev-vdW-DF2": [-0.12, 0.64, 7.9, 8.9, 9.6], "r²SCAN+rVV10": [-0.16, 0.66, 7.7, 8.7, 9.4], "optB88-vdW": [-0.09, 0.68, 7.5, 8.5, 9.3], "RPBE": [-0.12, 0.57, 8.7, 9.5, 10.1], "bonds_at_the_saddle": "C–H 1.59 Å", "log10_prefactor": 14.5}, {"step": "CO2* → CO2(g)", "times": "8", "rev-vdW-DF2": [1.55, 1.55, 0.1, 3.0, 5.0], "r²SCAN+rVV10": [1.77, 1.77, -2.2, 1.0, 3.3], "optB88-vdW": [1.54, 1.54, 0.2, 3.1, 5.1], "RPBE": [0.58, 0.58, 10.5, 11.6, 12.3], "log10_prefactor": 16.7}, {"step": "2 OH* → H2O* + O*", "times": "4", "rev-vdW-DF2": [0.32, 0.55, 8.0, 8.9, 9.5], "r²SCAN+rVV10": [0.41, 0.61, 7.4, 8.4, 9.1], "optB88-vdW": [0.34, 0.58, 7.7, 8.6, 9.2], "RPBE": [0.06, 0.52, 8.4, 9.2, 9.7], "bonds_at_the_saddle": "O–H 1.19 Å, H–O 1.23 Å", "log10_prefactor": 13.7}, {"step": "H2O* → H2O(g)", "times": "4", "rev-vdW-DF2": [0.68, 0.68, 8.4, 9.4, 10.2], "r²SCAN+rVV10": [0.79, 0.79, 7.2, 8.5, 9.3], "optB88-vdW": [0.69, 0.69, 8.3, 9.4, 10.1], "RPBE": [0.29, 0.29, 12.5, 12.9, 13.1], "log10_prefactor": 15.4}, {"step": "2 H* → H2*, with no saddle by assumption", "times": "4", "note": "Many starts of H2* fell apart as they relaxed on the learned potential PET-MAD, so the simulation lets it split and rejoin with no saddle, beside any path that has one. DFT didn't test that.", "reaction_energy_eV": {"rev-vdW-DF2": 1.01, "r²SCAN+rVV10": 1.13, "optB88-vdW": 0.99, "RPBE": 0.95}}, {"step": "H2* → H2(g)", "times": "4", "rev-vdW-DF2": [0.4, 0.4, 10.5, 11.1, 11.6], "r²SCAN+rVV10": [0.49, 0.49, 9.5, 10.3, 10.9], "optB88-vdW": [0.35, 0.35, 11.0, 11.6, 11.9], "RPBE": [0.21, 0.21, 12.6, 12.8, 13.0], "log10_prefactor": 14.7}]}]}, "competing_reactions": {"fastest_steps_of_each_reactant_and_ligand": {"MoOCl3*": [{"step": "MoOCl3* → MoOCl2* + Cl*, with no saddle by assumption", "note": "Many starts of MoOCl3* fell apart as they relaxed on the learned potential PET-MAD, so the simulation lets it split and rejoin with no saddle, beside any path that has one. DFT didn't test that.", "reaction_energy_eV": {"rev-vdW-DF2": -0.36, "r²SCAN+rVV10": -0.29, "optB88-vdW": -0.4, "RPBE": -0.56}}, {"step": "MoOCl3* → MoOCl2* + Cl*", "rev-vdW-DF2": [-0.36, 0.2, 10.3, 10.6, 10.9], "r²SCAN+rVV10": [-0.29, 0.24, 9.9, 10.3, 10.6], "optB88-vdW": [-0.4, 0.18, 10.5, 10.9, 11.1], "RPBE": [-0.56, 0.17, 10.6, 10.9, 11.1], "bonds_at_the_saddle": "Mo–Cl 3.12 Å", "log10_prefactor": 12.4}, {"step": "MoOCl3* → MoCl3* + O*", "note": "In DFT further bonds parted beyond its top.", "rev-vdW-DF2": [0.12, 0.57, 6.6, 7.6, 8.4], "r²SCAN+rVV10": [0.18, 0.62, 6.0, 7.2, 8.0], "optB88-vdW": [0.08, 0.53, 7.0, 8.0, 8.7], "RPBE": [-0.21, 0.46, 7.8, 8.6, 9.2], "bonds_at_the_saddle": "Mo–O 2.72 Å", "log10_prefactor": 12.6}, {"step": "MoOCl3* → MoOCl3(g)", "rev-vdW-DF2": [5.36, 5.36, -37.1, -27.3, -20.4], "r²SCAN+rVV10": [5.81, 5.81, -41.9, -31.3, -23.8], "optB88-vdW": [5.28, 5.28, -36.2, -26.6, -19.8], "RPBE": [3.18, 3.18, -13.8, -8.1, -4.1], "log10_prefactor": 19.8}], "HCOOH*": [{"step": "HCOOH* → HCO* + OH*", "rev-vdW-DF2": [-1.5, 0.25, 11.0, 11.5, 11.7], "r²SCAN+rVV10": [-1.63, 0.28, 10.7, 11.2, 11.5], "optB88-vdW": [-1.49, 0.22, 11.3, 11.7, 12.0], "RPBE": [-1.39, 0.21, 11.4, 11.8, 12.0], "bonds_at_the_saddle": "C–O 1.89 Å", "log10_prefactor": 13.7}, {"step": "HCOOH* + O* → HCOO* + OH*", "values": "as above"}, {"step": "HCOOH* → COOH* + H*", "rev-vdW-DF2": [-0.42, 0.42, 10.2, 10.8, 11.2], "r²SCAN+rVV10": [-0.53, 0.41, 10.3, 10.9, 11.3], "optB88-vdW": [-0.34, 0.49, 9.4, 10.1, 10.7], "RPBE": [-0.51, 0.29, 11.6, 12.0, 12.2], "bonds_at_the_saddle": "C–H 1.40 Å", "log10_prefactor": 14.5}, {"step": "HCOOH* → HCOOH(g)", "rev-vdW-DF2": [1.69, 1.69, 0.1, 3.2, 5.3], "r²SCAN+rVV10": [1.93, 1.93, -2.5, 1.0, 3.5], "optB88-vdW": [1.72, 1.72, -0.2, 2.9, 5.0], "RPBE": [0.67, 0.67, 11.0, 12.1, 12.9], "log10_prefactor": 18.0}]}, "the_precursor_alone": {"about": "One dose and purge of the precursor on the clean face at 400 °C, in rev-vdW-DF2's simulation.", "gases_given_off_less_taken_up_per_nm2": {"MoOCl3(g)": -42000, "MoCl4(g)": 21000, "MoO2Cl2(g)": 21000, "MoOCl4(g)": 1.0, "MoOCl2(g)": 0.3, "MoCl3(g)": 0.089}, "left_on_each_nm2": {"O*": 8.6, "Cl*": 4.0}, "doubt": "For its gases to leave at 400 °C, the model's crowding has to weaken their binding: MoCl4's by at least 3.1 eV, MoO2Cl2's by at least 2.4 eV, MoOCl4's by at least 3.6 eV and MoOCl2's by at least 2.4 eV. On a real face they may stay, or react in another way.", "one_of_its_routes": "MoOCl3(g) → 1/2 MoCl4(g) + 1/2 MoO2Cl2(g)", "steps": [{"step": "MoOCl3(g) → MoOCl3*", "values": "as above"}, {"step": "MoOCl3* → MoOCl2* + Cl*, with no saddle by assumption", "times": "1/2", "values": "as above"}, {"step": "MoOCl3* + Cl* → MoOCl4*", "times": "1/2", "values": "as above"}, {"step": "MoOCl4* → MoCl4* + O*", "times": "1/2", "values": "as above"}, {"step": "MoCl4* → MoCl4(g)", "times": "1/2", "values": "as above"}, {"step": "MoOCl2* + O* → MoO2Cl2*", "times": "1/2", "note": "In DFT further bonds parted beyond its top.", "rev-vdW-DF2": [0.33, 0.62, 5.9, 7.1, 7.9], "r²SCAN+rVV10": [0.31, 0.66, 5.4, 6.7, 7.5], "optB88-vdW": [0.39, 0.61, 6.0, 7.1, 7.9], "RPBE": [0.53, 0.61, 6.0, 7.1, 7.9], "bonds_at_the_saddle": "Mo–O 2.79 Å", "log10_prefactor": 12.5}, {"step": "MoO2Cl2* → MoO2Cl2(g)", "times": "1/2", "rev-vdW-DF2": [4.99, 4.99, -34.5, -25.3, -18.9], "r²SCAN+rVV10": [5.57, 5.57, -40.6, -30.4, -23.3], "optB88-vdW": [4.94, 4.94, -33.9, -24.9, -18.6], "RPBE": [2.88, 2.88, -12.0, -6.7, -3.1], "log10_prefactor": 18.6}]}, "by_thermodynamics": {"about": "Each reactant's most favourable overall reaction by itself or with the film, whatever its rate, among the calculated solids and this network's gases, by rev-vdW-DF2's free energy at 300 °C.", "MoOCl3": {"reaction": "Mo(s) + MoOCl3(g) → 3/2 MoCl2(s) + 1/2 MoO2(s)", "electronic energy, and free energy at 200, 300 and 400 °C with each gas at 1 bar, in eV": {"rev-vdW-DF2": [-2.56, -1.25, -0.99, -0.74], "r²SCAN+rVV10": [-2.8, -1.49, -1.23, -0.97], "optB88-vdW": [-2.76, -1.45, -1.2, -0.94], "RPBE": [-0.93, 0.38, 0.64, 0.9]}, "agreement": "The functionals disagree on the sign at 300 °C, where they differ by up to 1.87 eV, or 184% of its mean size."}, "HCOOH": {"reaction": "3 Mo(s) + HCOOH(g) → Mo2C(s) + MoO2(s) + H2(g)", "electronic energy, and free energy at 200, 300 and 400 °C with each gas at 1 bar, in eV": {"rev-vdW-DF2": [-2.92, -2.76, -2.68, -2.61], "r²SCAN+rVV10": [-3.05, -2.89, -2.81, -2.74], "optB88-vdW": [-3.18, -3.03, -2.95, -2.87], "RPBE": [-1.71, -1.56, -1.48, -1.4]}, "agreement": "The functionals agree on the sign at 300 °C, where they differ by up to 1.47 eV, or 59% of its mean size."}}, "decomposition_in_the_gas": {"method": "Single points in Gaussian bases in our DFT code, on PBE0-D3(BJ) structures, for the single steps that a search with the learned potential OrbMol-v2 found likeliest. Saddles have transition-state theory's rates, and bonds that break without one a ceiling, from rejoining at every collision. The rates are for 10 Pa of the vapour in 100 Pa of N2, and are forward ones alone, so less is lost where the products rejoin. Surfaces, chains and routes of several steps aren't counted, and can be far faster. Against 5 measured rates of silanes' and aluminium alkyls' eliminations at high pressure, the rates were off by a mean factor of 18.1 in ωB97M-V, 19.8 in PBE0-D3(BJ) and 86.0 in r²SCAN-D4. As free-energy barriers, in ωB97M-V, 8 differences between them of over 0.2 eV (0.68 on average) were 29% off, and 100% had the right sign. So ωB97M-V missed our pass mark (tenfold, with differences under 50% off and 85% right in sign). No transition metal's rate was checked, nor the slowing at low pressure. These rates aren't in the simulation.", "MoOCl3": {"fastest_at_400_°C": "MoOCl3 → MoOCl2 + Cl", "doubts": ["Some of these results are doubtful; see the notes after them."], "log10 of a ceiling on the calculated channels' forward rate per second at 200, 300 and 400 °C": {"ωB97M-V": [-18.6, -13.0, -9.1], "PBE0-D3(BJ)": [-19.8, -13.9, -9.9], "r²SCAN-D4": [-22.2, -15.8, -11.4], "ωB97M(2)": [-19.8, -13.9, -9.8], "CCSD(T)": [-18.5, -12.8, -9.0]}, "notes_on_the_results": {"doubts": ["The splitting of Mo2O2Cl6 isn't counted as decomposition. In ωB97M-V, 31.3% of the formula units in 10 Pa are single MoOCl3 at 100 °C, and 100% at 400 °C. The total lacks their reactions with each other, and the oligomers' own channels."]}}, "HCOOH": {"fastest_at_400_°C": "HCOOH → H2O + CO", "log10 of the calculated channels' forward rate per second at 200, 300 and 400 °C": {"ωB97M-V": [-18.4, -13.1, -9.4], "PBE0-D3(BJ)": [-18.0, -12.8, -9.1], "r²SCAN-D4": [-16.7, -11.7, -8.2], "ωB97M(2)": [-18.3, -13.0, -9.3], "CCSD(T)": [-18.4, -13.1, -9.3]}}}}, "simulated_growth": {"about": "Simulated every 25 °C. Growth is the metal's atoms a nm² in the last cycle, and counts from 0.15. It's unlimited, as in chemical vapour deposition, if it's over 30 or if a dose of the precursor by itself still deposits over a quarter as much after 200 to 1,900 s of it, on the shared steps, which lack any traps or routes that this cycle's add. That deposit may then still be changing, by tenfold or more. What one reactant deposits otherwise is named at about that share, and etching is a net loss of the metal. Such rates assume an endless supply of gas. Self-limited growth needn't be saturated, since the cycle may clear the residues that stop a reactant by itself. A window is where growth is self-limited, the metal's share of the deposit is within 9 at.% of the film's, the precursor doesn't go on depositing with its residues, and no foreign solid is named. One is named only if it's favoured at the end of every dose (in unlimited growth, of the precursor's), among the elements and the incomplete set of compounds, nearly all binary, that were calculated. The face also has to hold over one atom a nm² of each of its foreign elements, even if only in whole ligands, so a solid may be favoured within a window too. Of several, the one that gains most for each of its atoms is named, though another may be more stable. Where the cycles swing, and no solid passes that test in all of them, one that passes it in over half of them is named. Wherever growth passed those tests as self-limited, up to five cycles were also run with the precursor's dose 100 times as long, and likewise with that of any co-reactant with Al or Zn. The precursor's part of a deposit is its metal, and that co-reactant's is all the rest. Unless that part was then under 4.5 atoms a nm², or under 7.5 times the usual growth, whole runs followed with the dose 10 and 100 times as long, and one that swings gives its mean. A rise from one length to the next is steep if each usual dose's length adds over 0.15 atoms a nm², and over a quarter of the usual growth. Growth doesn't count as self-limited where that part passes 45 atoms a nm² (80 for the precursor on a metal, with a co-reactant of Si or B, or with one of Al or Zn where the precursor alone deposits under 0.15) with or after a steep rise, even if it then levels off. Where the hundredfold dose gave under 45, but over 13.5 and over 22.5 times the usual growth, a dose 1,000 times as long was run too, which counts only if its own rise is steep. All those runs start from the clean face, which a longer dose can poison sooner, so a rise can be missed. The amounts are given up to 400 °C, and not for the further runs. All four functionals put every checked deposition from a halide, a carbonyl or RuO4 too far uphill, by about half of its enthalpy's mean size, so a lack of growth, or etching, may be false even where they agree.", "doubt": "MoCl3 or MoCl4 or MoOCl2 leaves as fast as its vapour pressure in the model allows at 50 to 150 and 350 to 375 °C in optB88-vdW. That rate is an upper bound, and the pressure can be several powers of ten off, so any etching, onset or end of growth there is unsure. Near or below the simulated amounts of C* and O*, DFT's layers rebuild the face or react, so their saturation is unsure, and a real face may go on reacting.", "rev-vdW-DF2": {"outcomes": {"50 °C": "no growth of Mo", "75 °C": "self-limited growth, with solid C favoured", "100 to 200 °C": "no growth of Mo, with solid C favoured", "225 °C": "no growth of Mo, with solid MoO2 favoured", "250 to 450 °C": "no growth of Mo", "475 to 650 °C": "no growth of Mo, with solid MoO2 favoured"}, "°C": [100, 150, 200, 250, 300, 350, 400], "Mo in a cycle": [0.065, 0, 0, 0, 0, 0, 0.029], "Mo from the precursor alone": [0, 0, 0.0059, 0.13, 0.14, 0.14, 0.18], "still_changing_in_the_last_cycle": "75 to 100 °C", "earlier_cycles_that_did_grow_where_the_last_doesn't,_if_ten_or_more": {"100 °C": 78}, "at_50_°C_where_the_cycles_give_no_growth": {"left_on_each_nm2": {"H*": 14, "MoCl4*": 2.0, "MoO2Cl2*": 1.4, "MoOCl3*": 0.14}, "most_limiting_step": "MoOCl* → MoCl* + O*, in the dose and purge of HCOOH. Its barrier on the bare face is 0.50 eV. Made ten times faster both ways, it raises the growth a few cycles later from 0.096 to 0.47, the most of 20 tried that pile up no residue. Over the last 20 of 200 more cycles the mean growth is 0.47 with that haste, and 0.096 without."}}, "r²SCAN+rVV10": {"outcomes": {"50 °C": "no growth of Mo", "75 °C": "self-limited growth", "100 °C": "self-limited growth, with solid C favoured", "125 to 225 °C": "no growth of Mo, with solid C favoured", "250 to 650 °C": "no growth of Mo, with solid MoO2 favoured"}, "°C": [100, 150, 200, 250, 300, 350, 400], "Mo in a cycle": [0.53, 0, 0, 0, 0, 0, 0], "Mo from the precursor alone": [0, 0, 0, 0, 0, 0, 0], "still_changing_in_the_last_cycle": "100 °C", "where_the_layer_swings_from_cycle_to_cycle_so_that_the_last_ones'_mean_is_given": "125 °C", "at_50_°C_where_the_cycles_give_no_growth": {"left_on_each_nm2": {"H*": 14, "MoO2Cl2*": 1.9, "MoCl4*": 1.4, "MoOCl3*": 0.27}, "most_limiting_step": "HCOO* → CO2* + H*, in the dose and purge of HCOOH. Its barrier on the bare face is 0.66 eV. Made ten times faster both ways, it raises the growth a few cycles later from 0.036 to 0.39, the most of 22 tried that pile up no residue. Over the last 20 of 200 more cycles the mean growth is 0.39 with that haste, and 0.036 without."}}, "optB88-vdW": {"outcomes": {"50 to 75 °C": "no growth of Mo", "100 to 250 °C": "no growth of Mo, with solid C favoured", "275 to 650 °C": "no growth of Mo, with solid MoO2 favoured"}, "°C": [100, 150, 200, 250, 300, 350, 400], "Mo in a cycle": [0.03, 0, 0, 0, 0, 0, 0], "Mo from the precursor alone": [0, 0.0054, 0.0056, 0.067, 0.069, 0.081, 0.076], "still_changing_in_the_last_cycle": "100 °C", "earlier_cycles_that_did_grow_where_the_last_doesn't,_if_ten_or_more": {"100 °C": 61}, "at_400_°C_where_the_cycles_give_no_growth": {"left_on_each_nm2": {"O*": 14}}}, "RPBE": {"outcomes": {"50 to 475 °C": "no growth of Mo", "500 to 650 °C": "etching"}, "°C": [100, 150, 200, 250, 300, 350, 400], "Mo in a cycle": [0, 0, 0, 0, 0, 0, 0], "Mo from the precursor alone": [0, 0, 0, 0, 0, 0, -2.0], "at_400_°C_where_the_cycles_give_no_growth": {"left_on_each_nm2": {"O*": 14}}}, "rev-vdW-DF2, if every adsorbate crowds every other": {"50 °C": "no growth of Mo", "75 °C": "no growth of Mo, with solid C favoured", "100 °C": "self-limited growth, with solid C favoured", "125 to 275 °C": "no growth of Mo, with solid C favoured", "300 °C": "no growth of Mo, with solid MoO2 favoured", "325 to 450 °C": "no growth of Mo", "475 to 650 °C": "no growth of Mo, with solid MoO2 favoured"}, "rev-vdW-DF2, if a metal atom can join or leave the film with one halogen, as at a kink": {"50 °C": "no growth of Mo", "75 °C": "self-limited growth, with solid C favoured", "100 to 200 °C": "no growth of Mo, with solid C favoured", "225 °C": "no growth of Mo, with solid MoO2 favoured", "250 to 450 °C": "no growth of Mo", "475 to 650 °C": "no growth of Mo, with solid MoO2 favoured"}}, "one_simulated_cycle": {"about": "Cycle 100 of rev-vdW-DF2's simulation at 75 °C, on each nm². Only the largest amounts are given.", "doses": [{"dose": "MoOCl3", "gases_given_off_less_taken_up": {"MoOCl3(g)": -14, "MoCl4(g)": 8.7, "MoO2Cl2(g)": 5.0, "CO(g)": 0.93, "[MoOCl3]2(g)": -0.31, "H2(g)": 0.21, "MoOCl4(g)": 0.035}, "left_after_its_purge": {"H*": 14, "O*": 3.6, "C*": 2.4, "CCO*": 0.59, "MoO2Cl2*": 0.51, "C2*": 0.47}}, {"dose": "HCOOH", "gases_given_off_less_taken_up": {"HCOOH(g)": -3300, "CO2(g)": 2300, "H2(g)": 2300, "H2O(g)": 1000, "CO(g)": 1000, "HCl(g)": 0.03}, "left_after_its_purge": {"H*": 14, "Cl*": 4.0, "C*": 1.9, "CCO*": 1.0, "CO*": 0.47, "C2H2*": 0.33}}], "atoms_still_piling_up_in_each_cycle": {"C": 0.035, "H": 0.014}}, "simulated_window_up_to_400_°C": {"rev-vdW-DF2": "none", "r²SCAN+rVV10": "75 °C", "optB88-vdW": "none", "RPBE": "none", "agreement": "The functionals disagree on whether there is one.", "rev-vdW-DF2, if every adsorbate crowds every other": "none", "rev-vdW-DF2, if the steps whose tops weren't found have no barrier": "none", "rev-vdW-DF2, if a metal atom can join or leave the film with one halogen, as at a kink": "none", "self-limited growth, without the window's other conditions": {"rev-vdW-DF2": "75 °C", "r²SCAN+rVV10": "75 to 100 °C", "optB88-vdW": "none", "RPBE": "none"}}}